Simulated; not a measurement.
{"fragment": "H2", "formula": "H2", "covered_by": "Si*, 15 in the cell, or 13.5 a nm²", "face": "CoSi₂(111)", "about": "Part of a network of reactions for the thermal atomic layer deposition of CoSi2 on itself. The slab was cut from the crystal at rev-vdW-DF2's lattice (a = 5.349 Å), and is 10.7 Å thick, with its lowest 50% of atoms held and Si outermost. In rev-vdW-DF2 it had the lowest surface energy of 18 endings of 9 low-index faces that aren't polar, each in its smallest cell, at chemical potentials midway between those of the film's equilibria with its two neighbouring solids. In rev-vdW-DF2's tests of this slab with Cl, CO and an adatom, a finer k-mesh than the energies' moved an energy of adsorption by up to 0.02 eV (1.6%), a wider cell (where the site was the same) by 0.01 eV (1.2%), and more held layers by 0.09 eV (7.5%), where the percentages are of those energies' mean size.", "method": "Plane-wave PAW DFT in our DFT code. rev-vdW-DF2 made the structures and vibrations, from starts that learned potentials proposed, and r²SCAN+rVV10, optB88-vdW and RPBE are single points on those structures. optB88-vdW is close kin to rev-vdW-DF2, so their agreement shows little. RPBE has no dispersion, so it binds large fragments too weakly, to the slab and to each other. A star marks what is adsorbed. Energies are electronic, with no zero-point energy unless they say so. PET-MAD ran with D3 dispersion. The slab is Co36Si72, with its lowest 54 atoms held, in a cell of 1.12 nm² by 30 Å, with a dipole correction. Its k-mesh is 2×2 shifted for structures and 3×3 shifted for energies, which are extrapolated from a Gaussian smearing of 0.2 eV. Each energy had a search for lower electronic states. rev-vdW-DF2's also tested for a magnet, and the other methods have spin only where it found one. In a bond or a structure the slab's atoms are marked (s) and the layer's (l), and z is from the slab's highest atom under the layer alone. Atoms count as bonded within 1.22 times the sum of their covalent radii plus 0.1 Å, and hollows of different stacking aren't told apart. Wavenumbers are with the slab held still, so by the reduced mass the stretch of a bond to one of its atoms is too low, by up to about half where that atom is much the lighter. The layer is held still too, so the stretch of a heavy atom's bond to one of its light atoms can be several times too low. The layer serves as the surface. Its atoms stay near their places in the lowest arrangement found in which all touch the slab, and none of the slab's moves by over about 1.8 Å. Each energy is taken against that layer alone. Whatever the equation names is added to the whole layer. Whether such a layer would form, or last at a process's temperature, isn't tested here.", "the_layer_alone_in_rev-vdW-DF2": {"copies_by_their_bonds": {"Si to 1 Co and 3 Si": 9, "Si to 1 Si": 6}, "contacts_of_bonding_length_between_copies": {"Si–Si": 18}}, "known_errors": ["Against 9 binding energies of H, O and small molecules on Ru, Rh and Ir, derived from measurements, the mean absolute error was 0.33 eV (29% of the mean size) in rev-vdW-DF2, 0.49 (43%) in r²SCAN+rVV10, 0.33 (29%) in optB88-vdW and 0.29 (25%) in RPBE. In rev-vdW-DF2, all of them were too strong. RPBE's error is mostly that of NH₃ and two alkanes, which it binds too weakly or not at all. In rev-vdW-DF2, 7 differences between them of over 0.2 eV (0.61 on average) were 25% off, and 100% had the right sign. So rev-vdW-DF2 missed our pass mark (0.2 eV and 25%, with differences under 50% off and 85% right in sign). Trends between faces are barely tested. No measured case had a halogen, a precursor or a large ligand, or was on Mo or a compound.", "That check is of clean faces. Among spectators only two values were checked, water's binding among O on Ru and CO's barrier to burning among O on Rh (with 0.44 of a layer, against the measured 0.5), and the mean absolute error was 0.18 eV (20% of the mean size) in rev-vdW-DF2, 0.33 (37%) in r²SCAN+rVV10, 0.18 (21%) in optB88-vdW and 0.27 (30%) in RPBE. These are too few for a pass.", "A lower arrangement may exist. A fragment that is no step's reactant has seldom had such a start.", "Of 161 random states and tops on covered faces, a search twice as long from another seed found one lower by over 0.1 eV for 29 (18%), by 1.12 eV at most, and only a higher one for 25. It found one for 1 of the 2 that had none.", "In 14 random cases with no spin in the narrower cells, VASP's r²SCAN+rVV10 gave the saddles' heights over their two ends within 0.008 eV of this program's on average (1.0% of their mean size), and 0.04 eV at worst."], "search": "The learned potential PET-MAD relaxed 40 starts, and then 16 changes to the lowest. The starts brought the free molecule down onto the layer, so a lower form may lie behind a barrier. Another learned potential relaxed the lowest again, with more starts. DFT relaxed 5 of the proposed structures.", "reaction": "H2(g) → H2*", "its_energy_eV": {"covered": {"rev-vdW-DF2": -0.07, "r²SCAN+rVV10": -0.07, "optB88-vdW": -0.09, "RPBE": 0.02, "range": "0.11 eV, of values near zero (0.02 eV without RPBE)", "signs": "too near zero to tell"}, "clean": {"rev-vdW-DF2": -0.05, "r²SCAN+rVV10": -0.04, "optB88-vdW": -0.06, "RPBE": 0.01}}, "rise_from_the_clean_face_eV": {"rev-vdW-DF2": -0.02, "r²SCAN+rVV10": -0.02, "optB88-vdW": -0.03, "RPBE": 0.01, "range": "0.04 eV, of values near zero (0.01 eV without RPBE)", "signs": "too near zero to tell"}, "in_rev-vdW-DF2": {"bonded": "no bond to the slab", "bonded_on_the_clean_face": "no bond to the slab", "bonds_to_the_slab_Å": "none, and the nearest contact is 3.54 Å", "own_bonds_Å": {"H1–H2": 0.75}, "bader_charge_e": -0.01, "bader_charges_e": {"H1": -0.01, "H2": -0.01}, "work_function_eV": {"the_layer_alone": 5.05, "with_it": 5.04}, "wavenumbers_cm-1": "84 110 123 137 162 4259", "structure_Å": "H1 0.00 0.00 4.53; H2 0.58 0.34 4.19"}, "run_times": ["a search for a fragment's layers with the learned potential PET-MAD (134 atoms): 4,875 s on 16 vCPUs (AMD EPYC).", "anneals by molecular dynamics, and relaxations with a learned potential, and not DFT (123 atoms): 109 s on one shared H100.", "relaxations with a learned potential, and not DFT, 2 runs (123 to 125 atoms): 1 to 5 s each on one shared H100.", "rev-vdW-DF2 relaxation of a slab in our DFT code, 9 runs (123 to 125 atoms): 67 to 535 s each on 16 vCPUs (AMD EPYC, Intel Xeon).", "rev-vdW-DF2 single point on a slab in our DFT code, with a search for lower electronic states, 4 runs (123 to 125 atoms): 30 to 419 s each on 16 vCPUs (AMD EPYC).", "a search for a fragment's poses with the learned potential PET-MAD (125 atoms): 305 s on 16 vCPUs (Intel Xeon).", "r²SCAN+rVV10 single point on a slab in our DFT code, with a search for lower electronic states, 2 runs (123 to 125 atoms): 221 to 273 s each on 16 vCPUs (AMD EPYC, Intel Xeon).", "optB88-vdW single point on a slab in our DFT code, with a search for lower electronic states, 2 runs (123 to 125 atoms): 72 to 222 s each on 16 vCPUs (Intel Xeon).", "RPBE single point on a slab in our DFT code, with a search for lower electronic states, 2 runs (123 to 125 atoms): 57 to 150 s each on 16 vCPUs (AMD EPYC, Intel Xeon).", "rev-vdW-DF2 force constants of an adsorbate by finite differences in our DFT code (125 atoms): 407 s on 16 vCPUs (Intel Xeon)."]}